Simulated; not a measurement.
{"formula": "YAgAu4", "space_group": "F-43m", "property": "Bader charges", "method": {"name": "r²SCAN, with Bader's analysis of the density", "program": "our DFT code", "known_error": "In our tests on over 100 crystals, our DFT code's and VASP's mean charges of an element differed by 0.01 e in the median, and by about 0.3 e at most, in perchlorates, where our DFT code's match a calculation with all the electrons."}, "notes": ["A Bader charge is not an oxidation state: in a salt it's usually smaller, and in an alloy it also counts how the atoms share the space.", "Our own script averages the atoms' charges, and gives any maximum of the density on a bond between two like atoms of a non-metal or metalloid to those atoms.", "Electrons between the atoms, as in an electride, count as an atom's unless the density has a maximum there.", "The values leave out spin–orbit coupling."], "structure": {"cell": {"a": 7.768}, "sites": [["Y", "4a", 0, 0, 0], ["Ag", "4c", 0.25, 0.25, 0.25], ["Au", "16e", 0.6246, 0.6246, 0.6246]], "relaxed_in": "r²SCAN", "starting_structure": "a calculated one from the Alexandria database"}, "values": {"mean_charges_e": {"Y": 1.87, "Ag": -0.03, "Au": -0.46}, "mean_basin_volumes_Å3": {"Y": 15.5, "Ag": 20.3, "Au": 20.3}}, "ground_state": {"method": "r²SCAN", "program": "our DFT code", "energy_above_hull_meV_per_atom": 85, "magnetic_order": "none"}, "run_times": {"this_property": ["Our DFT code, r²SCAN single point with Bader charges (6 atoms, 9×9×9 k-mesh): 17 s on 4 vCPUs (Intel Xeon)."]}}